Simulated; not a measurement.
{"formula": "CaGe3S4", "space_group": "Pm", "property": "Bader charges", "method": {"name": "r²SCAN+rVV10, with Bader's analysis of the density", "program": "our DFT code", "known_error": "In our tests on over 100 crystals, our DFT code's and VASP's mean charges of an element differed by 0.01 e in the median, and by about 0.3 e at most, in perchlorates, where our DFT code's match a calculation with all the electrons."}, "notes": ["Sites are numbered by element in the order of the structure's list, and are given only where an element's atoms differ by 0.05 e or more.", "A Bader charge is not an oxidation state: in a salt it's usually smaller, and in an alloy it also counts how the atoms share the space.", "Our own script averages the atoms' charges, and gives any maximum of the density on a bond between two like atoms of a non-metal or metalloid to those atoms."], "caution": "The crystal's structure or ground state is in some doubt; see the notes after the results.", "structure": {"cell": {"a": 4.12, "b": 3.748, "c": 10.706, "beta": 92.09}, "sites": [["Ca", "1a", 0, 0, 0], ["Ge", "1a", 0.189, 0, 0.5147], ["Ge", "1b", 0.5257, 0.5, 0.7244], ["Ge", "1b", 0.7455, 0.5, 0.2347], ["S", "1a", 0.3738, 0, 0.237], ["S", "1a", 0.9108, 0, 0.7269], ["S", "1b", 0.4906, 0.5, 0.9437], ["S", "1b", 0.8341, 0.5, 0.4525]], "relaxed_in": "r²SCAN+rVV10", "starting_structure": "a calculated one from the Open Quantum Materials Database"}, "values": {"mean_charges_e": {"Ca": 1.51, "Ge": 0.83, "S": -1.0}, "charges_of_unlike_sites_e": {"Ge1": 0.88, "Ge2": 0.86, "Ge3": 0.75, "S1": -0.96, "S2": -0.94, "S3": -1.24, "S4": -0.86}, "mean_basin_volumes_Å3": {"Ca": 13.2, "Ge": 17.5, "S": 24.9}}, "ground_state": {"method": "r²SCAN+rVV10", "program": "our DFT code", "energy_above_hull_meV_per_atom": 72, "magnetic_order": "none"}, "notes_on_the_results": {"notes": ["The remaining notes are on the crystal's structure and ground state.", "The crystal's relaxation moved far from the starting structure.", "The crystal's strongest bonds, judged by their lengths, formed layers before its relaxation, and now form a three-dimensional network.", "At its size, the gap in r²SCAN+rVV10 is typically 20 to 40% too narrow, by our tests, and can be under half the real one."]}, "run_times": {"this_property": ["Our DFT code, r²SCAN+rVV10 single point with Bader charges (8 atoms, 240 k-points): 26 s on 4 vCPUs (AMD EPYC)."]}}